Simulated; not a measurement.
{"series": "P on Ti's site in different crystals", "what_changes": "the host, in order of its band gap", "about": "These values are gathered from the members' own records, and the series may have further members that aren't given here. A pair of members is compared in the methods that have both. The methods disagree on it if two put it in opposite orders, each by more than any stated margin, and it's otherwise too close to tell if one is within that margin. Signs are counted likewise. A percentage is null where the mean size is within the margin. Agreement between methods doesn't show that they're right.", "quantities": [{"quantity": "the donor level, at which it stops being positive, in eV below the conduction-band bottom", "methods_and_checks": ["Each member is one guest atom in a supercell at one k-point, corrected for the cell's size, and usually by a larger cell in r²SCAN, which in narrow gaps has four. With VASP its structures were searched for in PBEsol and relaxed in r²SCAN, with rVV10 where that is named. The hybrids HSE06 and DD-RSH-CAM, in our DFT code, start mainly from those and from each other's, and r²SCAN's levels are set against HSE06's band edges, so the three aren't independent. Spin–orbit coupling is left out. Where an element has several sites, members may be on different ones. A value that isn't settled is left out, and the members' own records have further doubts. On 104 measured levels r²SCAN was 14% of the gap off on average, which passed our mark. It missed on 3d metals on a site and in Ge. On 105 measured levels HSE06 was 13% of the gap off on average, which passed our mark. It missed on 3d metals on a site, on interstitials and in Ge. On 98 measured levels DD-RSH-CAM was 16% of the gap off on average, which passed our mark. It missed on 3d metals on a site, on interstitials, in Ge, on single acceptors, on interstitial hydrogen and on 3d metals. The tests of the method as it's run here weren't blind: the calculation, and our rules for which values count, were refined after results on those cases had been seen, though nothing was fitted to them. In earlier blind tests against measurement, all three passed our mark on hydrogen and missed it on single donors, and r²SCAN passed it on 3d metals and missed it on single acceptors. A level in the gap is never negative, so the tally of signs says nothing here."], "members": [{"member": "PbTiO3 (P4mm)", "note": "It rests on a trapped carrier's orbital in r²SCAN.", "r²SCAN": 0.29, "HSE06": 0.41, "DD-RSH-CAM": 1.12}, {"member": "TiO2 (P4_2/mnm)", "note": "It rests on a trapped carrier's orbital in r²SCAN.", "r²SCAN": 0.31, "HSE06": 0.44, "DD-RSH-CAM": 0.96}, {"member": "BaTiO3 (P4mm)", "note": "A hydrogen-like model gives it in r²SCAN and HSE06. The host is probably unstable at 0 K.", "r²SCAN": 0.0, "HSE06": 0.0, "DD-RSH-CAM": 0.38}, {"member": "SrTiO3 (Pm-3m)", "note": "It is (+1/−1) in DD-RSH-CAM. A hydrogen-like model gives it in r²SCAN and HSE06. The host is probably unstable at 0 K.", "r²SCAN": 0.0, "HSE06": 0.0, "DD-RSH-CAM": 0.15}, {"member": "TiO2 (I4_1/amd)", "note": "A hydrogen-like model gives it in r²SCAN and HSE06.", "r²SCAN": 0.0, "HSE06": 0.0, "DD-RSH-CAM": 0.41}, {"member": "BaTiO3 (R3m)", "note": "None is counted, though there may be one, in r²SCAN. It isn't settled in HSE06 and DD-RSH-CAM."}, {"member": "Pb2ZrTiO6 (R3m)", "note": "It is (+1/−1) in each method.", "r²SCAN": 1.01, "HSE06": 1.17, "DD-RSH-CAM": 1.58}], "agreement": {"margin": 0.05, "all methods": {"on_each_member's_sign": {"agree": 3, "disagree": 0, "too_close_to_tell": 3}, "on_each_pair's_order": {"agree": 11, "disagree": 0, "too_close_to_tell": 4}}, "HSE06 against r²SCAN": {"on_each_member's_sign": {"agree": 3, "disagree": 0, "too_close_to_tell": 3}, "on_each_pair's_order": {"agree": 11, "disagree": 0, "too_close_to_tell": 4}, "mean_difference": 0.0683, "mean_absolute_difference_as_percent_of_the_mean_size": 25.5, "mean_absolute_difference_in_changes_between_members_as_percent_of_their_mean_size": 20.9}, "DD-RSH-CAM against r²SCAN": {"on_each_member's_sign": {"agree": 3, "disagree": 0, "too_close_to_tell": 3}, "on_each_pair's_order": {"agree": 11, "disagree": 0, "too_close_to_tell": 4}, "mean_difference": 0.498, "mean_absolute_difference_as_percent_of_the_mean_size": 185.7, "mean_absolute_difference_in_changes_between_members_as_percent_of_their_mean_size": 69.7}}}, {"quantity": "the acceptor level, at which it turns negative, in eV above the valence-band top", "methods_and_checks": ["Each member is one guest atom in a supercell at one k-point, corrected for the cell's size, and usually by a larger cell in r²SCAN, which in narrow gaps has four. With VASP its structures were searched for in PBEsol and relaxed in r²SCAN, with rVV10 where that is named. The hybrids HSE06 and DD-RSH-CAM, in our DFT code, start mainly from those and from each other's, and r²SCAN's levels are set against HSE06's band edges, so the three aren't independent. Spin–orbit coupling is left out. Where an element has several sites, members may be on different ones. A value that isn't settled is left out, and the members' own records have further doubts. On 104 measured levels r²SCAN was 14% of the gap off on average, which passed our mark. It missed on 3d metals on a site and in Ge. On 105 measured levels HSE06 was 13% of the gap off on average, which passed our mark. It missed on 3d metals on a site, on interstitials and in Ge. On 98 measured levels DD-RSH-CAM was 16% of the gap off on average, which passed our mark. It missed on 3d metals on a site, on interstitials, in Ge, on single acceptors, on interstitial hydrogen and on 3d metals. The tests of the method as it's run here weren't blind: the calculation, and our rules for which values count, were refined after results on those cases had been seen, though nothing was fitted to them. In earlier blind tests against measurement, all three passed our mark on hydrogen and missed it on single donors, and r²SCAN passed it on 3d metals and missed it on single acceptors. A level in the gap is never negative, so the tally of signs says nothing here."], "members": [{"member": "PbTiO3 (P4mm)", "note": "It rests on a trapped carrier's orbital in r²SCAN.", "r²SCAN": 2.78, "HSE06": 3.02, "DD-RSH-CAM": 3.61}, {"member": "TiO2 (P4_2/mnm)", "note": "None is counted, though there may be one, in each method."}, {"member": "BaTiO3 (P4mm)", "note": "None was found in each method. The host is probably unstable at 0 K."}, {"member": "SrTiO3 (Pm-3m)", "note": "It is (+1/−1) in DD-RSH-CAM. None was found in r²SCAN and HSE06. The host is probably unstable at 0 K.", "DD-RSH-CAM": 4.12}, {"member": "TiO2 (I4_1/amd)", "note": "None was found in each method."}, {"member": "BaTiO3 (R3m)", "note": "None is counted, though there may be one, in r²SCAN. It isn't settled in HSE06 and DD-RSH-CAM."}, {"member": "Pb2ZrTiO6 (R3m)", "note": "It is (+1/−1) in each method.", "r²SCAN": 2.87, "HSE06": 2.75, "DD-RSH-CAM": 2.84}], "agreement": {"margin": 0.05, "all methods": {"on_each_member's_sign": {"agree": 2, "disagree": 0}, "on_each_pair's_order": {"agree": 0, "disagree": 1}}, "r²SCAN against DD-RSH-CAM": {"on_each_member's_sign": {"agree": 2, "disagree": 0}, "on_each_pair's_order": {"agree": 0, "disagree": 1}, "mean_difference": -0.4, "mean_absolute_difference_as_percent_of_the_mean_size": 13.3, "mean_absolute_difference_in_changes_between_members_as_percent_of_their_mean_size": 111.7}, "HSE06 against DD-RSH-CAM": {"on_each_member's_sign": {"agree": 2, "disagree": 0}, "on_each_pair's_order": {"agree": 1, "disagree": 0}, "mean_difference": -0.34, "mean_absolute_difference_as_percent_of_the_mean_size": 10.5, "mean_absolute_difference_in_changes_between_members_as_percent_of_their_mean_size": 64.9}}}, {"quantity": "formation energy from the elements at 0 K, with the Fermi level in mid-gap, in eV", "methods_and_checks": ["The guest comes from its element at 0 K, and any atom that it replaces returns to its own, so no compound limits their chemical potentials. The Fermi level is in the middle of HSE06's gap, and each method has its own lowest charge there. The elements have r²SCAN's structures and magnetic orders in each method, but for weak moments and moves worth under 0.05 eV, and any change that r²SCAN found in a larger supercell is added in each. Unless it's noted otherwise, the r²SCAN and rev-vdW-DF2 values are VASP's, shifted by our DFT code's difference from it on single points in r²SCAN. The HSE06 value comes from the same code and supercells as its levels, with no dispersion forces. The rev-vdW-DF2 value comes from single points in VASP on r²SCAN's structures and spins, at each charge within 0.5 eV of the lowest in r²SCAN. HSE06's and rev-vdW-DF2's formation energies haven't been checked against measurements."], "members": [{"member": "PbTiO3 (P4mm)", "note": "HSE06's value rests on elemental Ti, and a hybrid is poorly suited to a metal with partly filled d bands.", "r²SCAN": 3.81, "HSE06": 3.53, "rev-vdW-DF2": 3.96}, {"member": "TiO2 (P4_2/mnm)", "note": "HSE06's value rests on elemental Ti, and a hybrid is poorly suited to a metal with partly filled d bands.", "r²SCAN": 3.99, "HSE06": 3.88, "rev-vdW-DF2": 3.69}, {"member": "BaTiO3 (P4mm)", "note": "HSE06's value rests on elemental Ti, and a hybrid is poorly suited to a metal with partly filled d bands. The host is probably unstable at 0 K.", "r²SCAN": 2.83, "HSE06": 2.42, "rev-vdW-DF2": 3.13}, {"member": "SrTiO3 (Pm-3m)", "note": "HSE06's value rests on elemental Ti, and a hybrid is poorly suited to a metal with partly filled d bands. The host is probably unstable at 0 K.", "r²SCAN": 3.75, "HSE06": 3.6, "rev-vdW-DF2": 3.5}, {"member": "TiO2 (I4_1/amd)", "note": "HSE06's value rests on elemental Ti, and a hybrid is poorly suited to a metal with partly filled d bands.", "r²SCAN": 3.68, "HSE06": 3.56, "rev-vdW-DF2": 3.39}, {"member": "BaTiO3 (R3m)", "note": "HSE06's value rests on elemental Ti, and a hybrid is poorly suited to a metal with partly filled d bands.", "r²SCAN": 2.98, "HSE06": 2.67, "rev-vdW-DF2": 3.27}, {"member": "Pb2ZrTiO6 (R3m)", "note": "HSE06's value rests on elemental Ti, and a hybrid is poorly suited to a metal with partly filled d bands.", "r²SCAN": 4.88, "HSE06": 4.88, "rev-vdW-DF2": 4.58}], "agreement": {"margin": 0.1, "all methods": {"on_each_member's_sign": {"agree": 7, "disagree": 0}, "on_each_pair's_order": {"agree": 17, "disagree": 1, "too_close_to_tell": 3}}, "HSE06 against r²SCAN": {"on_each_member's_sign": {"agree": 7, "disagree": 0}, "on_each_pair's_order": {"agree": 18, "disagree": 0, "too_close_to_tell": 3}, "mean_difference": -0.197, "mean_absolute_difference_as_percent_of_the_mean_size": 5.3, "mean_absolute_difference_in_changes_between_members_as_percent_of_their_mean_size": 21.6}, "rev-vdW-DF2 against r²SCAN": {"on_each_member's_sign": {"agree": 7, "disagree": 0}, "on_each_pair's_order": {"agree": 18, "disagree": 1, "too_close_to_tell": 2}, "mean_difference": -0.0571, "mean_absolute_difference_as_percent_of_the_mean_size": 7.3, "mean_absolute_difference_in_changes_between_members_as_percent_of_their_mean_size": 41.2}}}]}